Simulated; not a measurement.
{"formula": "Sc8RuAg2", "space_group": "C2/m", "property": "Bader charges", "method": {"name": "r²SCAN, with Bader's analysis of the density", "program": "our DFT code", "known_error": "In our tests on over 100 crystals, our DFT code's and VASP's mean charges of an element differed by 0.01 e in the median, and by about 0.3 e at most, in perchlorates, where our DFT code's match a calculation with all the electrons."}, "notes": ["Sites are numbered by element in the order of the structure's list, and are given only where an element's atoms differ by 0.05 e or more.", "A Bader charge is not an oxidation state: in a salt it's usually smaller, and in an alloy it also counts how the atoms share the space.", "Our own script averages the atoms' charges, and gives any maximum of the density on a bond between two like atoms of a non-metal or metalloid to those atoms.", "Electrons between the atoms, as in an electride, count as an atom's unless the density has a maximum there."], "values": {"mean_charges_e": {"Sc": 1.26, "Ru": -4.07, "Ag": -3.0}, "charges_of_unlike_sites_e": {"Sc1": 1.18, "Sc2": 1.33, "Sc3": 1.25, "Sc4": 1.27}, "mean_basin_volumes_Å3": {"Sc": 14.3, "Ru": 43.7, "Ag": 39.0}}, "structure": {"cell": {"a": 15.951, "b": 4.894, "c": 6.43, "beta": 109.82}, "sites": [["Sc", "4i", 0.0951, 0, 0.4299], ["Sc", "4i", 0.1605, 0, 0.9597], ["Sc", "4i", 0.307, 0, 0.7136], ["Sc", "4i", 0.4741, 0, 0.2062], ["Ru", "2a", 0, 0, 0], ["Ag", "4i", 0.3183, 0, 0.3023]], "relaxed_in": "r²SCAN", "starting_structure": "a calculated one from the Alexandria database"}, "ground_state": {"method": "r²SCAN", "program": "our DFT code", "energy_above_hull_meV_per_atom": 23, "magnetic_order": "none"}, "run_times": {"this_property": ["Our DFT code, r²SCAN single point with Bader charges (11 atoms, 384 k-points): 26 s on 16 vCPUs (Intel Xeon)."]}}